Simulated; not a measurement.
{"formula": "Ca2MnRhO6", "space_group": "C2/m", "property": "magnetocrystalline anisotropy and orbital moments", "method": {"name": "r²SCAN with spin–orbit coupling, by second variation with a local stand-in for r²SCAN's exchange–correlation kernel in the spins' response", "program": "dft", "known_error": "On 20 ferromagnetic metals in our tests, given their measured structures and orders, it had the measured easy direction for 15 and the anisotropy constant within a factor of two for 10, but another order can reverse its sign."}, "notes": ["The finest k-mesh has 2,744 points, with 70 empty bands and a smearing of 0.1 eV.", "An element's sites are numbered as they come in the structure.", "The remaining notes are on the crystal's structure and ground state.", "r²SCAN+U can choose the wrong magnetic order, or give one to a crystal that really has none."], "caution": "The crystal's structure or ground state is in some doubt; see the notes after the results.", "structure": {"cell": {"a": 9.292, "b": 5.331, "c": 5.415, "beta": 125.81}, "sites": [["Ca", "4i", 0.2504, 0, 0.7383], ["Mn", "2a", 0, 0, 0], ["Rh", "2d", 0, 0.5, 0.5], ["O", "4i", 0.2434, 0, 0.1512], ["O", "8j", 0.0519, 0.2451, 0.296]], "relaxed_in": "r²SCAN+U (U = 1.7 eV on Mn)", "starting_structure": "a calculated one from the Alexandria database"}, "values": {"anisotropy_constant_MJ_per_m3": null}, "ground_state": {"method": "r²SCAN+U", "program": "dft", "energy_above_hull_meV_per_atom": 61, "magnetic_order": "ferromagnetic"}, "notes_on_the_results": {"notes": ["None of the figures below is given as a value, since it is an oxide or a halide that comes out as a metal, which is often false and then spoils the anisotropy.", "Spin–orbit coupling is added to the collinear state by second variation. In r²SCAN the spin moments within atomic spheres are Mn 2.46, Rh 0.49, O1 0.09, O2 0.10 μB. This calculation leaves out the U, so its moments and gap differ from the ground state's. The net spin moment gives μ₀M = 0.43 T. The magnetic atoms are taken to be those of Mn and Rh.", "The easiest direction comes out as [2 0 −3]. Spins along [0.56 0 1] cost 0.144 meV per magnetic atom more, and along b, the hardest, 0.340. The barrier between the first two is K = 0.42 MJ/m³, to within about 0.03 from the k-points and their smearing.", "Orbital moments within atomic spheres, in second variation, with the spins along [2 0 −3] and then along [0.56 0 1], and positive where parallel to the atom's spin: Mn −0.004 and −0.005; Rh 0.090 and 0.063; O1 0.004 and 0.009; O2 0.007 and 0.004 μB.", "The remaining notes are on the crystal's structure and ground state.", "Another structure of this formula, one from OQMD in space group P2_1/m, lies 25 meV per atom below the crystal.", "The crystal comes out as a metal with its U, which suits insulators: a U favours moments, and an order of charges or orbitals that would open a gap can be missed.", "The ground state leaves out spin–orbit coupling, which is strong on Rh, and can change or remove the moments, and with them the order and any gap."]}, "run_times": {"this_property": ["r²SCAN single point with force-theorem magnetic anisotropy, 2 runs (10 atoms, 7×7×7 k-mesh, spin-polarised): 24 s and 99 s (14×14×14 k-mesh for the non-self-consistent bands) on 16 vCPUs (AMD EPYC).", "pymatgen, Ewald sums of magnetic dipoles: 1 s on 4 vCPUs (Intel Xeon).", "Together these used 33 vCPU-minutes."]}}